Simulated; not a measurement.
{"formula": "Cs3CdCl5", "space_group": "I4/mcm", "property": "lattice thermal conductivity", "of": {"temperature_K": 600}, "method": {"name": "the phonons' Boltzmann equation with three-phonon, four-phonon and isotope scattering, and wave-like tunnelling between branches, on forces from r²SCAN+rVV10", "program": "The DFT code, phono3py 4.13 and FourPhonon 1.3, with our own scripts for the force constants", "known_error": "In our tests near 300 K, some in PBEsol, crystals that were too anharmonic for this method or had imaginary modes came out at 0.3 to 4 times the measured value."}, "notes": ["The crystal is taken as perfectly ordered, and any mixing of its elements on one kind of site, as in a solid solution, would usually lower the conductivity, and greatly if their masses differ widely.", "An element's sites are numbered in the order in which the structure lists them.", "Wavevectors q are in the reciprocal axes of the conventional cell.", "The remaining notes are on the crystal's structure and ground state.", "The gap of a halide in r²SCAN+rVV10 is typically 25 to 35% too narrow, by our tests."], "caution": "Some of these results are doubtful; see the notes after them.", "values": {"conductivity_W_per_m_K": null}, "structure": {"cell": {"a": 9.035, "c": 15.183}, "sites": [["Cs", "4a", 0, 0, 0.25], ["Cs", "8h", 0.156, 0.656, 0], ["Cd", "4b", 0, 0.5, 0.25], ["Cl", "4c", 0, 0, 0], ["Cl", "16l", 0.1532, 0.6532, 0.3479]], "relaxed_in": "r²SCAN+rVV10", "starting_structure": "a calculated one from the Materials Cloud three-dimensional crystals database, as copied in the data set Massive Atomic Diversity"}, "ground_state": {"method": "r²SCAN+rVV10", "program": "dft", "energy_above_hull_meV_per_atom": 28, "magnetic_order": "none"}, "notes_on_the_results": {"notes": ["The conductivity isn't settled, since in displacements as large as thermal motion's at 600 K the cubic forces are 47.3% of the harmonic ones, and we trust force constants of the lattice at rest only up to 30%. The fitted force constants give no imaginary phonon.", "Its phonons' widths are on average 43.7% of their frequencies, counting none as over 100%, where we trust this perturbation theory only up to 8%. Without four-phonon scattering, whose calculated rates are unsure once they are so high, the mean width would be 19.2%. The solution itself came to 0.19 W/(m K), as a mean over directions. That and the figures below may be far off, and count as no values. In our tests, crystals that were too anharmonic mostly came out at 0.4 to 0.9 times their measured conductivities, but CuI at 4 times. The force constants were fitted to the forces in 66 randomly displaced supercells, with Born charges found by perturbation theory with r²SCAN.", "By direction, the solution came to 0.19 W/(m K) in the plane of a and b, and 0.20 along c.", "The heat capacity is 1.19 MJ/(m³ K). In displacements as large as classical thermal motion's, the cubic forces are 47% of the harmonic ones. The strongest bonds set that figure, which says little of a loosely held atom. Over all the modes, most of which carry little heat, the phonons' widths are on average 43.7% of their frequencies, and would be 19.2% without four-phonon scattering. Four-phonon collisions make 36% of the scattering of those that carry the heat.", "Half of the heat is carried by phonons below 18 cm⁻¹, and nine tenths below 71, in a spectrum that reaches 288 and whose widest gap runs from 145 to 262. Half is carried by free paths of over 3.3 nm, in modes that hold 0.36% of the heat capacity. Half is carried by phonons that are faster than 1.5 km/s, and half by those that live longer than 1.8 ps. These medians follow whichever modes still carry the heat, so more scattering can raise them.", "By frequency, in steps of 10 cm⁻¹ from zero, the shares of the heat are 18, 42, 14, 6, 5, 2, 2, 3, 2 and 1%, with 5% above 100. By branch, counted from the lowest at each wavevector, the first 6 carry 26, 29, 19, 2, 1 and 2%, and the other 48 together 21%.", "These are the 8 modes with the largest shares of the heat on this mesh of 490 wavevectors, each with its number of equivalent wavevectors, its frequency, speed and lifetime, and their joint share: branch 3 at q = (1/7, 0, 0), ×4, 13 cm⁻¹, 2.5 km/s, 5.1 ps, 6.0%; branch 2 at q = (1/7, 0, 0), ×4, 9 cm⁻¹, 1.7 km/s, 9.2 ps, 5.4%; branch 2 at q = (1/7, 0, 1/5), ×8, 11 cm⁻¹, 1.6 km/s, 6.0 ps, 5.0%; branch 1 at q = (1/7, 0, 0), ×4, 8 cm⁻¹, 1.6 km/s, 8.6 ps, 4.1%; branch 3 at q = (0, 0, 1/5), ×2, 11 cm⁻¹, 2.5 km/s, 6.6 ps, 3.1%; branch 3 at q = (1/7, 0, 1/5), ×8, 19 cm⁻¹, 2.6 km/s, 1.4 ps, 3.0%; branch 2 at q = (0, 0, 1/5), ×2, 8 cm⁻¹, 1.7 km/s, 12 ps, 2.8%; branch 1 at q = (0, 0, 1/5), ×2, 8 cm⁻¹, 1.7 km/s, 12 ps, 2.8%. The modes nearest Γ also stand for the longer waves that the mesh misses, so their shares, and those of the lowest frequencies, depend on the mesh. The four-phonon rates are sampled at random, so the lifetime and share of a mode that is scattered mostly that way can be far off.", "It would be 27% higher without four-phonon scattering, the same with one isotope of each element, and the same by relaxation times, which treat every collision as resisting the flow. Tunnelling between modes gives 71% of it, or 0.14 W/(m K), which is left out of the shares of the heat above. Our own correction for the longest sound waves, which phono3py's mesh samples poorly, gives 5% of the conductivity. In grains of 100 nm, whose walls scatter every phonon, it is 0.19 W/(m K), or 100% as much. That includes 0.14 W/(m K) of tunnelling, which was calculated again with the walls' scattering added to the modes' widths. Of the heat in those grains, tunnelling aside, half is carried below 18 cm⁻¹ and nine tenths below 73, and the lowest three branches carry 71%. With tunnelling, the conductivity within such a grain is 0.18 W/(m K) along a, 0.18 along b and 0.19 along c. Tunnelling isn't calculated again for the mean values without four-phonon scattering and with one isotope of each element, but is held at 0.14 W/(m K).", "By the fitted force constants, the lowest optical mode at Γ is 25 cm⁻¹, with 40% of its kinetic energy on Cs (37% on Cs2), 39% on Cd and 21% on Cl (21% on Cl2); and the lowest mode of the waves that double the cell, at q = (1/2, 1/2, 0), is 16 cm⁻¹, with 36% of its kinetic energy on Cs (36% on Cs2), 34% on Cl (24% on Cl2) and 30% on Cd. Under 40 cm⁻¹ the fit can be off by tens of cm⁻¹, and can hide a weak instability. A mode can be low because its atoms are heavy, so these shares needn't show which atom is held most loosely.", "At 600 K its phonons are strongly damped. Heat then also shifts their frequencies, which is left out, and can change the value by a third or more.", "A separate calculation of its harmonic spectrum, by frozen waves, found no imaginary mode at its own wavevectors."]}, "run_times": {"this_property": ["Drawing of randomly displaced supercells: 2 s on 4 vCPUs (AMD EPYC).", "r²SCAN+rVV10 single point, 70 runs: from 8 s (54 atoms, 2 k-points) to 38 s (90 atoms, 4 k-points) on 16 vCPUs (AMD EPYC), summing to 18 min.", "r²SCAN DFPT permittivity and Born charges with their ground state (18 atoms, 16 k-points, further k-points of its own for the field's response): 16 s on 16 vCPUs (AMD EPYC).", "phono3py and FourPhonon, phonon Boltzmann transport with three-phonon scattering and randomly sampled four-phonon processes, after a fit of force constants to given forces (18 atoms, 490 three-phonon q-points): 3.5 min on 16 vCPUs (Intel Xeon).", "Together these used 5.7 vCPU-hours."]}}